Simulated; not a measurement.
{"formula": "Ce3ON2", "space_group": "Immm", "property": "plasma frequency and Fermi velocity", "method": {"name": "r²SCAN", "program": "The DFT code and BoltzTraP2 26.3.1", "known_error": "In our tests on 28 metals, its plasma frequencies missed the measured ones by 13% in the median and were mostly too high, most of all in the magnets Fe and FeSn, at 1.7 and 2.6 times the measured."}, "notes": ["BoltzTraP2 interpolated the bands from 5772 irreducible k-points. The sums over the Fermi surface are at 300 K, without spin–orbit coupling, averaged over magnetic domains. The plasma frequency is Drude's, unscreened. All electrons are taken to have one mean free path λ, which isn't calculated. Correlations that make electrons heavier are left out.", "These are the figures of the magnetic order that is given, and can change much with that order.", "Where Ce's 4f states lie at the Fermi level, their correlation can make the real velocity and plasma frequency far lower.", "The remaining notes are on the crystal's structure and ground state.", "r²SCAN leaves the 4f electron of trivalent Ce at the Fermi level, which can make an insulator a metal. A partly filled 4f shell has several states in r²SCAN, and a calculation can end in one that is up to 0.1 eV per atom above the lowest.", "r²SCAN can give a metal moments that are too large, or that the real one lacks, and can choose the wrong order."], "structure": {"cell": {"a": 3.584, "b": 5.059, "c": 10.753}, "sites": [["Ce", "2a", 0, 0, 0], ["Ce", "4i", 0, 0, 0.3306], ["O", "2d", 0.5, 0, 0.5], ["N", "4j", 0.5, 0, 0.1682]], "relaxed_in": "r²SCAN", "starting_structure": "a calculated one from the Alexandria database"}, "values": {"plasma_frequency_eV": 3.31, "rms_fermi_velocity_1e5_m_per_s": 4.24, "resistivity_times_mean_free_path_1e-16_ohm_m2": 21.9, "lowest_plasma_frequency_eV": 3.0, "highest_plasma_frequency_eV": 3.77, "resistivity_times_mean_free_path_along_best_axis_1e-16_ohm_m2": 17.3, "resistivity_times_mean_free_path_along_worst_axis_1e-16_ohm_m2": 25.7}, "ground_state": {"method": "r²SCAN", "program": "dft", "energy_above_hull_meV_per_atom": 0, "magnetic_order": "antiferromagnetic"}, "notes_on_the_results": {"notes": ["The plasma frequency is 3.77 eV along b, 3.10 along c and 3.00 along a, with a root mean square of 3.31. On their own k-mesh, these sums have 0.38 states per eV and atom at the Fermi level.", "The resistivity times λ is 17.3 × 10⁻¹⁶ Ω m² along b, 24.7 along c and 25.7 along a, with a harmonic mean of 21.9."]}, "run_times": {"this_property": ["r²SCAN single point with band energies, 19 runs (12 atoms, 480 k-points, spin-polarised): from 21 s (bands at 413 k-points) to 86 s (bands at 721 k-points) on 16 vCPUs, summing to 18 min.", "BoltzTraP2, band interpolation and Boltzmann transport, 4 runs (12 atoms, 18 bands): from 5 s (121 irreducible k-points) to 37 s (2,018 irreducible k-points) on 4 vCPUs, summing to 63 s.", "BoltzTraP2, band interpolation and Boltzmann transport (12 atoms, 18 bands, 5,772 irreducible k-points): 2.0 min on 32 vCPUs (Intel Xeon).", "Together these used 5.8 vCPU-hours."]}}